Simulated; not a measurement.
{"formula": "Ca2Pd3ZnSn4", "space_group": "P-4m2", "property": "electric field gradients and quadrupole couplings", "method": {"name": "r²SCAN", "program": "our DFT code", "known_error": "In our tests on 74 crystals, 83 quadrupole couplings of various elements lay typically 10% from the measured ones, and within 25% four times in five, though small ones can be far off."}, "notes": ["The gradients are for atoms at rest. Vzz is the tensor's principal value of largest size. A coupling is the size of eQVzz/h, for the isotope's tabulated quadrupole moment Q (Stone, IAEA, INDC(NDS)-0833, 2021). A site's number counts its element's sites in the structure's order.", "Spin–orbit coupling is left out, which can move the gradients at and beside Sn. In our tests it moved some heavy elements' by next to nothing, and Bi's in Bi₂Se₃ by over half."], "caution": "Some of these results are doubtful; see the notes after them.", "structure": {"cell": {"a": 4.45, "c": 11.272}, "sites": [["Ca", "2g", 0, 0.5, 0.2445], ["Pd", "1a", 0, 0, 0], ["Pd", "2g", 0, 0.5, 0.6341], ["Zn", "1b", 0.5, 0.5, 0], ["Sn", "1c", 0.5, 0.5, 0.5], ["Sn", "1d", 0, 0, 0.5], ["Sn", "2g", 0, 0.5, 0.866]], "relaxed_in": "r²SCAN", "starting_structure": "a calculated one from the Alexandria database"}, "values": {"sites": {"Ca": {"Vzz_1e21_V_per_m2": 1.16, "asymmetry": 0.28, "isotope": "43Ca", "quadrupole_coupling_size_MHz": 1.14, "highest_NQR_line_MHz": 0.243}, "Pd1": {"Vzz_1e21_V_per_m2": null}, "Pd2": {"Vzz_1e21_V_per_m2": -2.71, "asymmetry": 0.24, "isotope": "105Pd", "quadrupole_coupling_size_MHz": 43.2, "highest_NQR_line_MHz": 12.8}, "Zn": {"Vzz_1e21_V_per_m2": -1.04, "asymmetry": 0.0, "Vzz_axis": "along c", "isotope": "67Zn", "quadrupole_coupling_size_MHz": 3.06, "highest_NQR_line_MHz": 0.918}, "Sn1": {"Vzz_1e21_V_per_m2": -10.0, "asymmetry": 0.0}, "Sn2": {"Vzz_1e21_V_per_m2": -9.81, "asymmetry": 0.0}, "Sn3": {"Vzz_1e21_V_per_m2": -0.68, "asymmetry": 0.22}}}, "ground_state": {"method": "r²SCAN", "program": "our DFT code", "energy_above_hull_meV_per_atom": 59, "magnetic_order": "none"}, "notes_on_the_results": {"notes": ["In 10²¹ V/m², Vzz comes out as −0.07 (asymmetry 0.00) at Pd1. That isn't given as a value, since it changes much with the k-points.", "At Zn, a coarser mesh of k-points changes the gradient by 10%.", "The gradient at Pd2 is what is left of large parts that cancel. In our repeats of gradients over 0.3 × 10²¹ V/m² that passed our other checks, our DFT code's and VASP's sizes differed by over a quarter at 3 of 36 sites of Pd and 12 of 55 of Pt.", "At Ca, Pd2, Sn1, Sn2 and Sn3, a coarser mesh of k-points may change the gradient by up to a quarter, or by 0.04 × 10²¹ V/m² where it is small."]}, "run_times": {"this_property": ["Our DFT code, r²SCAN single point with electric field gradients (10 atoms, 1,690 k-points): 39 s on 16 vCPUs (Intel Xeon).", "Our DFT code, r²SCAN single point with electric field gradients (10 atoms, 784 k-points): 2.1 min on 4 vCPUs (Intel Xeon).", "Together these used 19 vCPU-minutes."]}}